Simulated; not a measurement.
{"formula": "C17H19ClN2Ti", "space_group": "P-1", "property": "effective masses", "method": {"name": "r²SCAN+rVV10 without spin–orbit coupling or phonons, as the bare bands' conductivity masses, averaged over each edge's carriers at 300 K", "program": "The DFT code and BoltzTraP2 26.3.1"}, "notes": ["A carrier's mass is the harmonic mean over directions.", "The distance to the next band is the least at one k-point, among the states within 0.1 eV of the edge.", "A density-of-states mass gives the effective density of states at 300 K, and can lie under the conductivity mass where a band isn't parabolic.", "Values are capped at 50 mₑ. A heavier mass is only rough, and the interpolation's noise can make it far too light.", "Coordinates of k are in the reciprocal axes of the conventional cell."], "caution": "Some of these results are doubtful; see the notes after them.", "structure": {"cell": {"a": 8.325, "b": 9.892, "c": 10.166, "alpha": 98.31, "beta": 92.7, "gamma": 112.61}, "sites": [["N", "2i", 0.1078, 0.0741, 0.4201], ["N", "2i", 0.3428, 0.5987, 0.0163], ["H", "2i", -0.0608, 0.4394, 0.1824], ["H", "2i", -0.0211, 0.4988, 0.646], ["H", "2i", 0.0462, 0.7301, 0.0047], ["H", "2i", 0.0728, 0.2672, 0.2785], ["H", "2i", 0.086, 0.9993, 0.891], ["H", "2i", 0.1434, 0.5891, 0.2305], ["H", "2i", 0.2114, 0.798, 0.1396], ["H", "2i", 0.1222, 0.9182, 0.0842], ["H", "2i", 0.3152, 0.0977, 0.9074], ["H", "2i", 0.2532, 0.5681, 0.5862], ["H", "2i", 0.2722, 0.3888, 0.1173], ["H", "2i", 0.2065, -0.0283, 0.759], ["H", "2i", 0.2873, 0.4336, 0.4711], ["H", "2i", 0.3951, 0.0332, 0.3615], ["H", "2i", 0.449, 0.5399, 0.6041], ["H", "2i", 0.4907, 0.2933, 0.5633], ["H", "2i", 0.4065, 0.8472, 0.7989], ["H", "2i", 0.4212, 0.1224, 0.621], ["H", "2i", 0.4482, 0.711, 0.2692], ["Ti", "2i", 0.0094, 0.137, 0.5731], ["C", "2i", 0.0117, 0.5379, 0.2588], ["C", "2i", 0.0477, 0.2399, 0.8065], ["C", "2i", 0.0809, 0.3593, 0.7344], ["C", "2i", 0.0907, 0.8051, 0.1015], ["C", "2i", 0.1743, 0.1785, 0.7803], ["C", "2i", 0.1869, 0.2427, 0.2604], ["C", "2i", 0.1959, 0.055, 0.8373], ["C", "2i", 0.2192, 0.1411, 0.3307], ["C", "2i", 0.2288, 0.3725, 0.6648], ["C", "2i", 0.2868, 0.2608, 0.6925], ["C", "2i", 0.3078, 0.4837, 0.5769], ["C", "2i", 0.2968, 0.3097, 0.1701], ["C", "2i", 0.3678, 0.1098, 0.307], ["C", "2i", 0.4453, 0.2399, 0.6487], ["C", "2i", 0.4442, 0.2771, 0.148], ["C", "2i", 0.4395, 0.6531, 0.9424], ["C", "2i", 0.4785, 0.1765, 0.2171], ["Cl", "2i", 0.2054, 0.8013, 0.5178]], "relaxed_in": "r²SCAN+rVV10", "starting_structure": "a measured one from the Crystallography Open Database"}, "values": {"electron_mass_mₑ": "over 50", "electron_masses_by_direction_mₑ": {"at 10° from [110]": "over 50", "at 3° from [1−10]": "over 50", "at 4° from the normal to the ab plane": "over 50"}, "electron_density_of_states_mass_mₑ": 17, "effective_density_of_conduction_states_at_300_K_per_cm3": 1.8e+21, "conduction_bottom_at": "zone-boundary point k = (0.5, −0.5, 0.5)", "distance_to_the_next_conduction_band_eV": 0.77, "hole_mass_mₑ": 44, "hole_masses_by_direction_mₑ": {"at 21° from [11−1]": 26, "at 17° from b": 47, "at 21° from the normal to the bc plane": "over 50"}, "hole_density_of_states_mass_mₑ": 13, "effective_density_of_valence_states_at_300_K_per_cm3": 1.1e+21, "valence_top_at": "Γ", "distance_to_the_next_valence_band_eV": 0.17}, "ground_state": {"method": "r²SCAN+rVV10", "program": "dft", "energy_above_hull_meV_per_atom": 161, "magnetic_order": "none"}, "notes_on_the_results": {"notes": ["The conduction band comes within 0.02 eV of its bottom at Γ too.", "Electrons, whose edge lies at the zone-boundary point k = (0.5, −0.5, 0.5): 180 mₑ at 10° from [110], 350 at 3° from [1−10] and 2000 at 4° from the normal to the ab plane, with a harmonic mean of 340. Their band comes within 0.02 eV of that edge at Γ, where the gap counts as direct. Their density-of-states mass, with all bands and valleys, is 17.1 mₑ. At the edge's own wavevector, the next band lies 0.80 eV higher. Among the states within 0.1 eV of the edge, that vertical distance falls to about 0.77 eV.", "Holes, whose edge lies at Γ: 26.4 mₑ at 21° from [11−1], 46.8 at 17° from b and 120 at 21° from the normal to the bc plane, with a harmonic mean of 44.4. Their density-of-states mass, with all bands and valleys, is 12.8 mₑ. At the edge's own wavevector, the next band lies 0.25 eV lower. Among the states within 0.1 eV of the edge, that vertical distance falls to about 0.17 eV.", "HSE06 puts the valence top at zone-boundary point k = (0.5, 0, −0.5), so the holes' masses may differ from these.", "The remaining notes are on the crystal's structure and ground state.", "In our tests on crystals of molecules, so narrow a gap in r²SCAN+rVV10 was typically 25 to 40% narrower than HSE06's."], "on_the_method": {"known_error": "We have no test on crystals of molecules or on bands as narrow as its electrons' and holes', whose masses depend strongly on the functional, and whose real carriers often hop as small polarons."}}, "run_times": {"this_property": ["r²SCAN+rVV10 single point with band energies, 4 runs (80 atoms, 18 k-points): from 30 s (bands at 42 k-points) to 1.7 min (bands at 320 k-points) on 16 vCPUs (Intel Xeon), summing to 4.2 min.", "BoltzTraP2, band interpolation and Boltzmann transport (80 atoms, 5 bands, 56 irreducible k-points): 3 s on 4 vCPUs (Intel Xeon).", "Together these used 67 vCPU-minutes."]}}